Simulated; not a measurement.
{"property": "adsorption energy", "adsorbate": "SiH3(NSi2H6)", "adsorbate_name": "trisilylamine", "adsorbate_formula": "H9NSi3", "surface": "bare Pd(111)", "series": ["Adsorption of the monoaminosilanes on bare Pd(111), changing the amino group", "Adsorption of SiH3(NSi2H6) on the close-packed faces of bare metals, changing the metal"], "definition": "The energy of the slab with one adsorbate, less those of the relaxed clean slab and the free adsorbate, so that a negative one means binding. It has no zero-point, thermal or spin–orbit term.", "method": "Plane-wave PAW DFT, with a dipole correction and Gaussian smearing of 0.2 eV, extrapolated to none. r²SCAN+rVV10 relaxed the slabs at a cutoff of 570 eV with a shifted 2×2 mesh, and their energies are single points with a shifted 3×3 mesh. rev-vdW-DF2 and vdW-DF2 each relaxed the lowest structure and its references again, with no search of its own (so a looser form may be lower in it) and with the slab scaled to its own lattice, at 510 eV (570 for vdW-DF2). The free adsorbate is in a box, at Γ with 0.01 eV of smearing, relaxed from a conformer that the learned potential OrbMol chose. The DFT code's cutoffs are the middle of a smooth edge, and its single points have its search for lower electronic states. The slab's runs have no spin, though r²SCAN+rVV10 would lower the clean one's free energy at this smearing by 0.43 eV by making it magnetic, which is probably an artefact.", "slab": "The slab was cut from the bulk crystal, with 4 atomic layers. The lowest 2 are held at the bulk's places. Its cell has 64 Pd, and one adsorbate on one side, which is 0.95 per nm².", "search": "The learned potential PET-MAD with D3 and another learned potential proposed poses from 240 starts and 48 further moves. DFT took a few steps in 6 trials, and went on to relax 2. The search was for the whole molecule, and didn't look for its reactions, whose products may lie much lower. Starts were put in contact, so a barrier may lie between the gas and a structure here.", "known_errors": "Against 21 measured energies of atoms, CH₃, CO and NO on late transition metals, most at a higher coverage than ours, r²SCAN+rVV10 failed our check. It missed them by 0.55 eV on average (23% of their mean), always binding too strongly, and changes between like cases by 0.14 eV (38%). The other methods' errors in the energies were 20% in rev-vdW-DF2, 8% in vdW-DF2 and 8% in RPBE. For CO and NO alone r²SCAN+rVV10's error was 51%, and it put CO on another site on 4 of 5 metals where it is measured on top. None of those adsorbates had Si. Against the RPA on its own structures, on Cu, Ru, Mo and TiN, r²SCAN+rVV10 bound molecules more strongly by 0.42 eV on average (44%, in 38 cases), and atoms and radicals by 0.45 eV (12%, in 17). rev-vdW-DF2 did so by 21% and 13%. In 70 random cases, two searches that were at least as thorough as this one differed by over 0.05 eV in five (by up to 1.2 eV, or about 50%), and in a sixth only one of them found a minimum with the molecule whole. So a lower structure is missed in a few per cent or more. In 25 cases, 1.3 to 2 times the area moved the energy by 0.02 eV on average (1%), and 0.19 at most. On ten metallic faces two more held layers moved CO's and O's energies by 0.06 eV on average (2%), and by 0.13 at most.", "outcome": "No start stayed whole when DFT relaxed it, even one that began with no bond to the surface, so there is no value for the whole adsorbate. The rest is for the lowest product of those starts or of the same at other sites, which needn't be the lowest that there is.", "energy_of_that_product_eV": {"r²SCAN+rVV10": -6.27, "rev-vdW-DF2": -5.49, "vdW-DF2": -2.36}, "agreement": "The 3 functionals agree on the sign. They span 3.91 eV, or 62% of r²SCAN+rVV10's value.", "in_r²SCAN+rVV10": {"geometry": {"about": "A bond here is a distance within 0.4 Å of the sum of two covalent radii, or 0.3 Å with H.", "binding": "It is split into H6NSi3 (bonded to the surface's Pd) and 3 × H (bonded to the surface's Pd). Within the adsorbate 3 Si–H bonds opened.", "bonds_to_the_surface": {"adsorbate Si (which had bonds to 3 H and 1 N) to surface Pd": {"ang": [2.3, 2.3, 2.3, 2.37, 2.38, 2.39, 2.64, 2.66, 2.68], "bond_index_ICOBI": [0.56, 0.56, 0.55, 0.33, 0.32, 0.31, 0.15, 0.14, 0.14]}, "adsorbate H (which had bonds to 1 Si) to surface Pd": {"ang": [1.74, 1.74, 1.74, 1.75, 1.77, 1.77, 1.77, 1.78, 1.79, 1.84, 1.85, 1.85], "bond_index_ICOBI": [0.19, 0.19, 0.19, 0.27, 0.27, 0.27, 0.27, 0.25, 0.26, 0.21, 0.21, 0.2]}, "adsorbate N (which had bonds to 3 Si) to surface Pd": {"ang": [2.3], "bond_index_ICOBI": [0.15]}}, "height_of_its_lowest_Si_over_the_outermost_Pd_ang": 1.82, "its_most_changed_bonds_free_and_adsorbed_ang": {"Si–H": [[1.484, 1.662], [1.485, 1.662], [1.485, 1.654], [1.484, 1.486]], "Si–N": [[1.733, 1.795], [1.733, 1.792], [1.733, 1.789]]}, "largest_move_in_the_slab_but_for_H_ang": {"Pd": 0.16}, "shortest_distance_to_its_periodic_images_ang": 4.26}, "rVV10's_term_within_the_whole_eV": -0.87, "bader_charges_e": {"net_on_the_adsorbate's_atoms": 1.38, "at_its_closest_bonds_before_and_after": {"adsorbate H (which had bonds to 1 Si)": [-0.7, -0.49], "adsorbate Si (which had bonds to 3 H and 1 N)": [2.91, 2.45], "adsorbate N (which had bonds to 3 Si)": [-2.41, -2.22], "surface Pd": [-0.03, -0.33]}}, "dipole_of_the_free_adsorbate_debye": 0.01, "work_function_clean_and_covered_eV": [5.33, 4.89], "d_band_centre_of_the_clean_site_from_the_fermi_level_eV": {"Pd": -1.82}, "other_relaxed_structures": [{"binding": "It is split into H5NSi3 (bonded to the surface's Pd) and 4 × H (bonded to the surface's Pd). Within the adsorbate 4 Si–H bonds opened.", "energy_from_the_same_zero_eV": -5.82}], "structure": {"about": "In Å, from the slab's nearest atom, with z along the outward normal.", "cell_ang": [[11.004, 0.0, 0.0], [-5.502, 9.529, 0.0], [0.0, 0.0, 28.0]], "adsorbate": ["Si 1.29 0.99 1.72", "H 0.05 -0.12 1.73", "H 1.42 4.08 0.72", "H 1.02 1.78 2.95", "Si 4.34 0.82 1.73", "N 2.77 0.02 2.04", "Si 2.69 -1.74 1.73", "H 4.03 2.45 1.75", "H 5.15 0.64 2.96", "H 7.03 0.85 0.73", "H -0.02 -3.19 0.72", "H 4.28 -2.24 1.75", "H 2.14 -2.37 2.96"], "nearest_atoms_of_the_slab": ["Pd 0.00 0.00 0.00", "Pd 4.22 -2.38 0.02", "Pd 4.18 2.46 0.01", "Pd 8.30 0.00 -0.11", "Pd 0.07 -4.75 -0.11", "Pd 0.03 4.79 -0.11", "Pd 2.81 4.81 -0.11", "Pd 6.96 2.43 -0.10", "Pd -1.36 -2.36 -0.12", "Pd 1.43 -2.38 -0.08", "Pd 1.41 2.41 -0.08", "Pd 5.56 0.03 -0.04", "Pd 2.80 0.02 -0.26", "Pd 6.94 0.81 -2.39", "Pd 9.66 2.42 -0.15", "Pd 1.44 7.17 -0.15", "Pd 2.81 -4.77 -0.14", "Pd -1.32 -3.95 -2.38", "Pd 1.44 5.58 -2.39", "Pd 0.06 -1.56 -2.36", "Pd 2.82 3.19 -2.36", "Pd 0.05 3.21 -2.39", "Pd 1.43 -3.96 -2.39"]}}, "as_the_other_functionals_relaxed_it": {"rev-vdW-DF2": {"lattice_longer_by_percent": 0.6, "bond_from_its_Si_to_Pd_ang": 2.31}, "vdW-DF2": {"lattice_longer_by_percent": 5.1, "bond_from_its_Si_to_Pd_ang": 2.35}}, "orbital_levels_from_the_vacuum_eV": {"about": "An empty level within 1.2 eV of the vacuum is left out.", "r²SCAN+rVV10": {"free_adsorbate": {"highest_filled": -6.68}}}, "runs_below": "They are those on the slab with its adsorbate, and any that ran out of memory. The references' had like inputs, and are left out with their warnings. The first steps were stopped after six on purpose, which the DFT code can call a failure.", "run_times": ["relaxations with a learned potential, and not DFT (77 atoms): 30 s on one shared H100.", "search for poses with the learned potential PET-MAD-S 1.6.0 and D3 (77 atoms): 733 s on 16 vCPUs (AMD EPYC).", "r²SCAN+rVV10 first steps from several poses in the DFT code, 2 runs (77 atoms): 475 to 1,166 s each on 8 vCPUs (AMD EPYC, Intel Xeon).", "r²SCAN+rVV10 relaxation, 2 runs (77 atoms): 431 to 809 s each on 8 vCPUs (AMD EPYC, Intel Xeon).", "r²SCAN+rVV10 single point, 2 runs (77 atoms): 657 to 852 s each on 8 vCPUs (AMD EPYC, Intel Xeon).", "rev-vdW-DF2 relaxation (77 atoms): 232 s on 8 vCPUs (Intel Xeon).", "rev-vdW-DF2 single point (77 atoms): 222 s on 8 vCPUs (Intel Xeon).", "vdW-DF2 relaxation (77 atoms): 655 s on 8 vCPUs (Intel Xeon).", "vdW-DF2 single point (77 atoms): 125 s on 16 vCPUs (Intel Xeon)."]}